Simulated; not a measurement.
{"material": "PdTe on Ge(111)", "family": "metallic compounds on silicon and germanium", "design": {"semiconductor": "Ge", "face": "(111)", "contact": "PdTe"}, "name": "PdTe on Ge(111)", "semiconductor": "Ge", "semiconductor_face": "(111)", "contact": "PdTe", "contact_structure": "relaxed from COD 1538227", "contact_space_group": "P6_3/mmc", "spin": "none, so any magnetic order is left out", "terminating_element": null, "segregated_element": null, "method": "Periodic cells of alternating semiconductor and contact, each with two interfaces and its own orientation of the contact, which takes the strain. The learned potential PET-MAD chose each cell's endings and arrangement. Our DFT code then relaxed all but the semiconductor's middle in r²SCAN (PAW, 480 eV). A barrier joins r²SCAN's Fermi level to the bulk's HSE06 band edges through the electrostatic potential in that middle, with spin–orbit coupling in the valence edge. It and the interface energy are means of the cell's two interfaces. The interface energy is against the bulk semiconductor and the strained contact, whose strain energy is the learned potential's, at the chemical potentials given, which are in the middle of any range that is left free, and against the pure element for any added atoms. That with no reservoir has each cell at the potentials that favour it least, of those that the two crystals allow. A relaxation has settled once its forces are under 0.12 eV/Å and the next step promises under 0.03 eV, or once they are under 0.35 eV/Å and two steps have gained under 0.03 eV.", "check_against_measurements": {"summary": "This method failed its comparison with measurements on such contacts. Against published barriers of 12 compound contacts on Si and Ge, half of them sputtered nitrides and most with one reading, it was 0.30 eV off (root mean square). The difference between two contacts was 0.36 eV off, which is worse than the 0.26 eV of predicting none, and had the right sign in only 7 of 18 pairs that differ by 0.2 eV or more. Three of the nitrides, including the worst miss, had an amorphous layer at the interface, which the calculation lacks, but it fails without them too. SiGe and interface energies are unchecked. So these values are this method's, and aren't known to be a real contact's.", "properties": {}}, "known_limit": "In the comparison with measurements, six of the seven contacts on Ge whose electron barriers were calculated under 0.35 eV measure 0.49 to 0.60 eV. So a low calculated electron barrier on Ge, or a high one for holes, is probably not a real contact's.", "notes": ["every interface is clean and at 0 K; the search lets the outer 3 to 4 Å of each crystal mix, which for a reactive metal can take up most or all of the contact, as that may be only 11 Å thick", "the search is short and can miss the lowest arrangement, and the barriers have no image lowering or band bending", "the k-mesh is shifted to leave out the zone's centre, so states at a band's very edge aren't sampled; a negative barrier means that the Fermi level lies in the band, and its size is rough", "VASP supplied the band edges' small steps from the k-mesh to the true extrema, and the spin–orbit shift"], "caution": "Some of these results are doubtful; see the notes after them.", "electron_barrier_eV": 0.71, "hole_barrier_eV": -0.06, "hse06_band_gap_eV": 0.65, "interface_energy_J_per_m2": 0.5, "interface_energy_with_no_reservoir_J_per_m2": 0.62, "values_are": "means over the cells", "cells_without_a_result": 0, "barrier_standard_error_eV": 0.1, "barrier_standard_error_is": "from the 0.14 eV by which such a contact's cells usually scatter", "chemical_potentials_against_the_elements_eV": {"Ge": 0.0, "Pd": -0.36, "Te": -0.36}, "cells": [{"contact_face": "(0001)", "contact_strains_percent": [-4.0, -4.0], "area_angstrom2": 41.8, "formula": "Ge48Pd15Te16", "electron_barrier_eV": 0.81, "hole_barrier_eV": -0.16, "interface_energy_J_per_m2": 0.43, "k_mesh": [4, 4, 1], "largest_force_eV_per_angstrom": 0.054, "relaxation_settled": true, "thickest_mixed_layer_angstrom": 0.0, "contact_atoms": 31, "contact_atoms_over_3.6_angstrom_from_the_semiconductors": 21, "structure_from_the_learned_potential": {"lattice_angstrom": [[0.0, 6.951, 0.0], [-6.02, -3.476, 0.0], [0.018, 2.329, 43.291]], "species": ["Te", "Te", "Te", "Pd", "Pd", "Pd", "Te", "Te", "Ge", "Ge", "Ge", "Ge", "Ge", "Ge", "Ge", "Ge", "Ge", "Ge", "Ge", "Ge", "Ge", "Ge", "Ge", "Ge", "Ge", "Ge", "Ge", "Ge", "Ge", "Ge", "Ge", "Ge", "Ge", "Ge", "Ge", "Ge", "Ge", "Ge", "Ge", "Ge", "Ge", "Ge", "Ge", "Ge", "Ge", "Ge", "Ge", "Ge", "Ge", "Ge", "Ge", "Ge", "Ge", "Ge", "Ge", "Ge", "Te", "Te", "Pd", "Pd", "Pd", "Te", "Te", "Te", "Pd", "Pd", "Pd", "Te", "Te", "Te", "Pd", "Pd", "Pd", "Te", "Te", "Te", "Pd", "Pd", "Pd"], "cartesian_positions_angstrom": [[-2.004, 1.039, -17.189], [-6.119, 1.208, -17.193], [-3.915, 4.69, -17.19], [-0.625, 4.998, -14.57], [-3.391, 4.998, -14.57], [-2.007, 0.442, -14.569], [-6.02, -1.153, -14.284], [-4.016, 2.321, -14.286], [-1.995, 5.797, -12.423], [-6.014, -1.155, -11.704], [-4.008, 2.321, -11.706], [-3.893, -0.062, -11.102], [-0.106, 6.891, -11.096], [-2.002, 3.611, -11.1], [-3.978, -0.016, -8.63], [-0.024, 6.936, -8.626], [-2.001, 3.51, -8.629], [-2.003, 1.176, -7.787], [-4.022, 4.626, -7.787], [-6.0, 1.151, -7.787], [-2.007, 1.158, -5.325], [-4.013, -2.317, -5.325], [0.0, 4.634, -5.325], [0.0, 2.317, -4.506], [-2.007, 5.793, -4.506], [-4.013, 2.317, -4.506], [0.0, 2.317, -2.048], [-2.007, -1.158, -2.048], [-4.013, 2.317, -2.048], [-4.013, 0.0, -1.229], [0.0, 6.951, -1.229], [-2.007, 3.476, -1.229], [-4.013, 0.0, 1.229], [0.0, 0.0, 1.229], [-2.007, 3.476, 1.229], [-2.007, 1.158, 2.048], [-4.013, 4.634, 2.048], [0.0, 4.634, 2.048], [-2.007, 1.158, 4.506], [-4.013, -2.317, 4.506], [0.0, 4.634, 4.506], [0.0, 2.317, 5.325], [-2.007, 5.793, 5.325], [-4.013, 2.317, 5.325], [-1.996, 5.801, 7.787], [-4.018, 2.3, 7.786], [-0.019, 2.327, 7.786], [-5.995, 3.493, 8.626], [-2.041, 3.492, 8.628], [-4.018, -0.034, 8.628], [-5.913, 3.544, 11.097], [-2.13, 3.542, 11.098], [-4.022, -0.132, 11.099], [-6.029, 1.161, 11.703], [-2.016, 1.158, 11.704], [-4.022, 4.634, 12.419], [-6.022, 1.164, 14.284], [-2.007, 1.16, 14.285], [-5.398, -1.519, 14.566], [-4.014, 3.038, 14.568], [-2.634, 5.43, 14.568], [-4.011, 2.425, 17.189], [-5.916, -1.215, 17.189], [-2.098, 5.73, 17.188], [-4.008, 4.629, 18.69], [-6.014, 1.154, 18.511], [-2.0, 1.154, 18.495], [-1.96, 3.444, 20.092], [-3.994, 0.044, 20.091], [-6.053, 3.457, 20.092], [-4.001, 4.636, 21.626], [-6.008, 1.158, 21.643], [-1.996, 1.158, 21.664], [-4.035, 2.35, 23.193], [-5.959, -1.138, 23.194], [-1.998, 5.749, 23.193], [-3.994, 4.641, 24.795], [-6.002, 1.165, 24.782], [-1.99, 1.165, 24.598]]}, "structure_relaxed_in_r2scan": {"lattice_angstrom": [[0.0, 6.951, 0.0], [-6.02, -3.476, 0.0], [0.095, 2.264, 43.309]], "species": ["Te", "Te", "Te", "Pd", "Pd", "Pd", "Te", "Te", "Ge", "Ge", "Ge", "Ge", "Ge", "Ge", "Ge", "Ge", "Ge", "Ge", "Ge", "Ge", "Ge", "Ge", "Ge", "Ge", "Ge", "Ge", "Ge", "Ge", "Ge", "Ge", "Ge", "Ge", "Ge", "Ge", "Ge", "Ge", "Ge", "Ge", "Ge", "Ge", "Ge", "Ge", "Ge", "Ge", "Ge", "Ge", "Ge", "Ge", "Ge", "Ge", "Ge", "Ge", "Ge", "Ge", "Ge", "Ge", "Te", "Te", "Pd", "Pd", "Pd", "Te", "Te", "Te", "Pd", "Pd", "Pd", "Te", "Te", "Te", "Pd", "Pd", "Pd", "Te", "Te", "Te", "Pd", "Pd", "Pd"], "cartesian_positions_angstrom": [[-2.001, 1.033, -17.194], [-6.147, 1.212, -17.215], [-3.904, 4.712, -17.205], [-0.627, 4.989, -14.586], [-3.397, 5.001, -14.578], [-2.017, 0.432, -14.575], [-6.025, -1.141, -14.258], [-4.037, 2.307, -14.261], [-2.001, 5.795, -12.4], [-6.025, -1.153, -11.659], [-4.018, 2.325, -11.662], [-3.89, -0.067, -11.079], [-0.123, 6.88, -11.075], [-2.003, 3.624, -11.077], [-3.985, -0.014, -8.612], [-0.029, 6.937, -8.608], [-2.007, 3.512, -8.609], [-2.003, 1.176, -7.786], [-4.024, 4.626, -7.785], [-6.0, 1.149, -7.784], [-2.007, 1.158, -5.325], [-4.013, -2.317, -5.325], [0.0, 4.634, -5.325], [0.0, 2.317, -4.506], [-2.007, 5.793, -4.506], [-4.013, 2.317, -4.506], [0.0, 2.317, -2.048], [-2.007, -1.158, -2.048], [-4.013, 2.317, -2.048], [-4.013, 0.0, -1.229], [0.0, 6.951, -1.229], [-2.007, 3.476, -1.229], [-4.013, 0.0, 1.229], [0.0, 0.0, 1.229], [-2.007, 3.476, 1.229], [-2.007, 1.158, 2.048], [-4.013, 4.634, 2.048], [0.0, 4.634, 2.048], [-2.007, 1.158, 4.506], [-4.013, -2.317, 4.506], [0.0, 4.634, 4.506], [0.0, 2.317, 5.325], [-2.007, 5.793, 5.325], [-4.013, 2.317, 5.325], [-1.997, 5.804, 7.785], [-4.019, 2.301, 7.785], [-0.023, 2.329, 7.783], [-5.992, 3.493, 8.607], [-2.038, 3.492, 8.609], [-4.015, -0.035, 8.609], [-5.901, 3.551, 11.074], [-2.134, 3.546, 11.076], [-4.021, -0.144, 11.077], [-6.02, 1.158, 11.657], [-2.006, 1.155, 11.66], [-4.022, 4.635, 12.399], [-6.03, 1.153, 14.256], [-1.997, 1.18, 14.258], [-5.409, -1.501, 14.586], [-4.019, 3.056, 14.572], [-2.641, 5.438, 14.574], [-4.055, 2.469, 17.192], [-5.929, -1.185, 17.211], [-2.151, 5.743, 17.201], [-4.03, 4.64, 18.765], [-6.047, 1.187, 18.53], [-2.022, 1.176, 18.494], [-1.956, 3.444, 20.098], [-3.999, 0.071, 20.063], [-6.085, 3.462, 20.097], [-3.982, 4.63, 21.633], [-5.998, 1.151, 21.652], [-1.995, 1.15, 21.671], [-4.016, 2.331, 23.206], [-5.906, -1.161, 23.208], [-1.973, 5.704, 23.24], [-3.944, 4.595, 24.811], [-5.94, 1.107, 24.775], [-1.937, 1.131, 24.539]]}}, {"contact_face": "(0001)", "contact_strains_percent": [-4.0, -4.0], "area_angstrom2": 97.6, "formula": "Ge111Pd35Te41", "electron_barrier_eV": 0.61, "hole_barrier_eV": 0.04, "interface_energy_J_per_m2": 0.57, "rough_electron_barriers_at_the_semiconductors_upper_and_lower_faces_from_the_field_in_its_middle_eV": [0.49, 0.74], "k_mesh": [4, 4, 1], "largest_force_eV_per_angstrom": 0.076, "relaxation_settled": true, "thickest_mixed_layer_angstrom": 3.9, "contact_atoms": 76, "contact_atoms_over_3.6_angstrom_from_the_semiconductors": 54, "structure_from_the_learned_potential": {"lattice_angstrom": [[-2.007, 10.427, 0.0], [-8.027, -6.951, 0.0], [-4.087, -4.137, 43.912]], "species": ["Te", "Te", "Te", "Te", "Te", "Te", "Te", "Pd", "Pd", "Pd", "Pd", "Pd", "Te", "Te", "Pd", "Te", "Te", "Te", "Te", "Te", "Ge", "Ge", "Ge", "Ge", "Ge", "Ge", "Ge", "Pd", "Ge", "Ge", "Ge", "Ge", "Ge", "Ge", "Ge", "Ge", "Ge", "Ge", "Ge", "Ge", "Ge", "Ge", "Ge", "Ge", "Ge", "Ge", "Ge", "Ge", "Ge", "Ge", "Ge", "Ge", "Ge", "Ge", "Ge", "Ge", "Ge", "Ge", "Ge", "Ge", "Ge", "Ge", "Ge", "Ge", "Ge", "Ge", "Ge", "Ge", "Ge", "Ge", "Ge", "Ge", "Ge", "Ge", "Ge", "Ge", "Ge", "Ge", "Ge", "Ge", "Ge", "Ge", "Ge", "Ge", "Ge", "Ge", "Ge", "Ge", "Ge", "Ge", "Ge", "Ge", "Ge", "Ge", "Ge", "Ge", "Ge", "Ge", "Ge", "Ge", "Ge", "Ge", "Ge", "Ge", "Ge", "Ge", "Ge", "Ge", "Ge", "Ge", "Ge", "Ge", "Ge", "Ge", "Ge", "Ge", "Ge", "Ge", "Ge", "Ge", "Ge", "Ge", "Ge", "Ge", "Pd", "Ge", "Ge", "Ge", "Ge", "Ge", "Ge", "Ge", "Pd", "Pd", "Te", "Te", "Te", "Te", "Te", "Te", "Pd", "Ge", "Pd", "Pd", "Pd", "Te", "Te", "Te", "Te", "Te", "Te", "Te", "Pd", "Pd", "Pd", "Pd", "Pd", "Pd", "Pd", "Te", "Te", "Te", "Te", "Te", "Te", "Te", "Pd", "Pd", "Pd", "Pd", "Pd", "Pd", "Pd", "Te", "Te", "Te", "Te", "Te", "Te", "Te", "Pd", "Pd", "Pd", "Pd", "Pd", "Pd", "Pd"], "cartesian_positions_angstrom": [[-6.904, 4.652, -17.328], [-4.424, -1.816, -17.452], [-3.268, 6.156, -17.183], [-0.55, -0.366, -17.35], [-8.137, -3.405, -17.281], [-7.568, 0.576, -17.378], [-3.973, 2.097, -17.113], [-6.752, -1.554, -15.828], [-5.557, 6.654, -15.753], [-2.465, 3.823, -15.646], [-7.154, -5.606, -15.722], [-1.768, 8.018, -15.652], [-1.122, 5.739, -14.384], [-2.16, -1.61, -14.495], [-4.938, 2.386, -14.319], [-5.866, -3.672, -14.356], [-7.832, 2.633, -14.434], [-1.343, 1.727, -14.297], [-5.227, -0.184, -14.193], [-4.617, 4.94, -14.022], [-4.131, 2.299, -11.967], [-8.195, -4.593, -11.964], [-2.045, -1.267, -11.825], [-1.912, 5.8, -11.797], [-5.917, 5.669, -11.772], [-5.947, -1.106, -11.796], [-8.077, 2.403, -11.802], [-6.007, -3.529, -11.648], [-0.097, 0.037, -11.094], [-2.136, 3.472, -11.054], [-7.973, 0.07, -11.023], [-3.963, 0.038, -10.979], [-3.955, 6.892, -10.964], [-6.031, 3.399, -10.899], [-6.018, -3.482, -9.062], [-10.023, 3.49, -8.617], [-2.007, 3.491, -8.596], [-8.014, -0.006, -8.571], [-3.978, -0.013, -8.542], [-4.013, 6.967, -8.529], [-6.049, 3.477, -8.488], [-7.945, -2.366, -7.843], [-4.1, -2.366, -7.826], [-8.045, 4.74, -7.821], [-1.986, 1.171, -7.767], [-1.991, 8.127, -7.767], [-4.012, 4.636, -7.757], [-6.003, 1.145, -7.755], [-8.027, -2.317, -5.325], [-2.007, 8.11, -5.325], [-6.02, 1.158, -5.325], [-8.027, 4.634, -5.325], [-2.007, 1.158, -5.325], [-4.013, 4.634, -5.325], [-4.013, -2.317, -5.325], [-6.02, -1.158, -4.506], [-8.027, 2.317, -4.506], [-4.013, 2.317, -4.506], [-6.02, 5.793, -4.506], [-8.027, -4.634, -4.506], [-2.007, 5.793, -4.506], [-2.007, -1.158, -4.506], [-6.02, -1.158, -2.048], [-8.027, 2.317, -2.048], [-4.013, 2.317, -2.048], [-6.02, 5.793, -2.048], [-8.027, -4.634, -2.048], [-2.007, 5.793, -2.048], [-2.007, -1.158, -2.048], [-4.013, 0.0, -1.229], [-6.02, 3.476, -1.229], [-2.007, 3.476, -1.229], [-4.013, 6.951, -1.229], [-6.02, -3.476, -1.229], [-8.027, 0.0, -1.229], [-2.007, 10.427, -1.229], [-4.013, 0.0, 1.229], [-6.02, 3.476, 1.229], [-2.007, 3.476, 1.229], [-4.013, 6.951, 1.229], [-6.02, -3.476, 1.229], [-8.027, 0.0, 1.229], [0.0, 0.0, 1.229], [-2.007, 1.158, 2.048], [-4.013, 4.634, 2.048], [-8.027, -2.317, 2.048], [-2.007, 8.11, 2.048], [-4.013, -2.317, 2.048], [-6.02, 1.158, 2.048], [-8.027, 4.634, 2.048], [-2.007, 1.158, 4.506], [-4.013, 4.634, 4.506], [-8.027, -2.317, 4.506], [-2.007, 8.11, 4.506], [-4.013, -2.317, 4.506], [-6.02, 1.158, 4.506], [-8.027, 4.634, 4.506], [-8.027, -4.634, 5.325], [-2.007, 5.793, 5.325], [-6.02, -1.158, 5.325], [-8.027, 2.317, 5.325], [-2.007, -1.158, 5.325], [-4.013, 2.317, 5.325], [-6.02, 5.793, 5.325], [-1.982, 5.808, 7.765], [-6.039, 5.778, 7.769], [-8.044, -4.657, 7.768], [-8.043, 2.311, 7.794], [-5.963, -1.108, 7.798], [-4.01, 2.242, 7.804], [-2.071, -1.144, 7.818], [-6.056, -3.453, 8.522], [-2.016, 3.491, 8.54], [-4.014, 6.924, 8.556], [-6.01, 3.455, 8.569], [-7.998, -0.003, 8.632], [-2.039, 10.408, 8.64], [-4.008, -0.009, 8.903], [-6.121, -3.47, 10.955], [-1.968, 3.616, 10.985], [-4.017, 6.848, 11.002], [-6.049, 3.514, 11.019], [-7.942, 0.082, 11.112], [-8.048, -6.896, 11.139], [-4.07, -0.007, 11.344], [-4.042, -2.388, 11.548], [-2.141, 1.336, 11.744], [-2.064, 8.053, 11.818], [-8.012, 4.695, 11.824], [-4.024, 4.58, 11.873], [-8.021, -2.242, 11.927], [-5.988, 1.312, 12.052], [-1.521, -0.617, 13.189], [-3.377, 1.246, 13.936], [-4.05, -1.447, 13.998], [-7.373, 5.37, 14.305], [-3.715, 3.783, 14.435], [-2.285, 7.824, 14.478], [-6.915, 1.451, 14.56], [-7.833, -2.205, 14.585], [-9.023, 3.187, 14.79], [-1.322, 0.746, 15.275], [-7.547, -4.614, 15.754], [-5.976, 3.636, 15.909], [-2.085, 5.332, 15.944], [-4.49, 5.642, 17.404], [-1.929, -0.781, 17.55], [-8.254, 4.021, 17.495], [-1.362, 3.117, 17.557], [-4.962, 1.546, 17.524], [-5.584, -2.347, 17.602], [-8.754, 0.097, 17.615], [-3.335, -2.694, 18.992], [-9.69, 2.27, 18.955], [-2.737, 1.288, 19.038], [-5.818, 3.738, 18.899], [-7.032, -4.149, 18.961], [-2.191, 5.315, 19.028], [-6.452, -0.233, 18.989], [-6.748, 5.861, 20.46], [-3.054, 7.423, 20.528], [-4.188, -0.531, 20.545], [-7.328, 1.965, 20.414], [-0.405, 1.0, 20.515], [-3.594, 3.457, 20.527], [-7.907, -2.028, 20.555], [-3.368, -2.727, 22.022], [-9.566, 2.288, 22.001], [-2.747, 1.336, 22.037], [-5.902, 3.72, 22.057], [-7.011, -4.147, 22.102], [-2.159, 5.273, 22.102], [-6.49, -0.19, 22.023], [-5.612, -2.32, 23.659], [-1.894, -0.868, 23.462], [-5.1, 1.548, 23.638], [-8.179, 4.134, 23.611], [-1.29, 3.131, 23.606], [-4.454, 5.578, 23.567], [-8.749, 0.154, 23.627], [-3.213, -2.668, 25.084], [-9.655, 2.331, 25.063], [-2.785, 1.215, 25.043], [-5.897, 3.745, 25.093], [-7.013, -4.071, 25.24], [-2.171, 5.27, 25.162], [-6.581, -0.23, 25.284]]}, "structure_relaxed_in_r2scan": {"lattice_angstrom": [[-2.007, 10.427, 0.0], [-8.027, -6.951, 0.0], [-4.094, -4.129, 43.854]], "species": ["Te", "Te", "Te", "Te", "Te", "Te", "Te", "Pd", "Pd", "Pd", "Pd", "Pd", "Te", "Te", "Pd", "Te", "Te", "Te", "Te", "Te", "Ge", "Ge", "Ge", "Ge", "Ge", "Ge", "Ge", "Pd", "Ge", "Ge", "Ge", "Ge", "Ge", "Ge", "Ge", "Ge", "Ge", "Ge", "Ge", "Ge", "Ge", "Ge", "Ge", "Ge", "Ge", "Ge", "Ge", "Ge", "Ge", "Ge", "Ge", "Ge", "Ge", "Ge", "Ge", "Ge", "Ge", "Ge", "Ge", "Ge", "Ge", "Ge", "Ge", "Ge", "Ge", "Ge", "Ge", "Ge", "Ge", "Ge", "Ge", "Ge", "Ge", "Ge", "Ge", "Ge", "Ge", "Ge", "Ge", "Ge", "Ge", "Ge", "Ge", "Ge", "Ge", "Ge", "Ge", "Ge", "Ge", "Ge", "Ge", "Ge", "Ge", "Ge", "Ge", "Ge", "Ge", "Ge", "Ge", "Ge", "Ge", "Ge", "Ge", "Ge", "Ge", "Ge", "Ge", "Ge", "Ge", "Ge", "Ge", "Ge", "Ge", "Ge", "Ge", "Ge", "Ge", "Ge", "Ge", "Ge", "Ge", "Ge", "Ge", "Ge", "Pd", "Ge", "Ge", "Ge", "Ge", "Ge", "Ge", "Ge", "Pd", "Pd", "Te", "Te", "Te", "Te", "Te", "Te", "Pd", "Ge", "Pd", "Pd", "Pd", "Te", "Te", "Te", "Te", "Te", "Te", "Te", "Pd", "Pd", "Pd", "Pd", "Pd", "Pd", "Pd", "Te", "Te", "Te", "Te", "Te", "Te", "Te", "Pd", "Pd", "Pd", "Pd", "Pd", "Pd", "Pd", "Te", "Te", "Te", "Te", "Te", "Te", "Te", "Pd", "Pd", "Pd", "Pd", "Pd", "Pd", "Pd"], "cartesian_positions_angstrom": [[-6.905, 4.662, -17.326], [-4.425, -1.835, -17.432], [-3.278, 6.168, -17.212], [-0.538, -0.375, -17.331], [-8.134, -3.401, -17.26], [-7.577, 0.583, -17.373], [-3.968, 2.072, -17.128], [-6.754, -1.541, -15.845], [-5.536, 6.667, -15.746], [-2.458, 3.781, -15.66], [-7.137, -5.606, -15.72], [-1.768, 8.037, -15.628], [-1.178, 5.728, -14.37], [-2.134, -1.601, -14.468], [-4.965, 2.394, -14.344], [-5.858, -3.643, -14.349], [-7.846, 2.649, -14.427], [-1.323, 1.706, -14.301], [-5.275, -0.168, -14.179], [-4.637, 4.944, -14.01], [-4.128, 2.282, -11.981], [-8.191, -4.615, -11.956], [-2.045, -1.278, -11.802], [-1.919, 5.784, -11.781], [-5.941, 5.664, -11.759], [-5.966, -1.087, -11.781], [-8.07, 2.416, -11.792], [-6.02, -3.513, -11.612], [-0.099, 0.031, -11.067], [-2.136, 3.453, -11.052], [-7.991, 0.076, -11.01], [-3.966, 0.03, -10.97], [-3.969, 6.874, -10.954], [-6.018, 3.398, -10.893], [-6.019, -3.482, -9.031], [-10.026, 3.487, -8.6], [-2.014, 3.49, -8.594], [-8.016, -0.003, -8.564], [-3.974, -0.011, -8.533], [-4.008, 6.962, -8.524], [-6.05, 3.472, -8.484], [-7.951, -2.364, -7.846], [-4.091, -2.368, -7.825], [-8.044, 4.731, -7.819], [-1.985, 1.173, -7.764], [-1.99, 8.124, -7.765], [-4.013, 4.633, -7.757], [-6.005, 1.14, -7.753], [-8.027, -2.317, -5.325], [-2.007, 8.11, -5.325], [-6.02, 1.158, -5.325], [-8.027, 4.634, -5.325], [-2.007, 1.158, -5.325], [-4.013, 4.634, -5.325], [-4.013, -2.317, -5.325], [-6.02, -1.158, -4.506], [-8.027, 2.317, -4.506], [-4.013, 2.317, -4.506], [-6.02, 5.793, -4.506], [-8.027, -4.634, -4.506], [-2.007, 5.793, -4.506], [-2.007, -1.158, -4.506], [-6.02, -1.158, -2.048], [-8.027, 2.317, -2.048], [-4.013, 2.317, -2.048], [-6.02, 5.793, -2.048], [-8.027, -4.634, -2.048], [-2.007, 5.793, -2.048], [-2.007, -1.158, -2.048], [-4.013, 0.0, -1.229], [-6.02, 3.476, -1.229], [-2.007, 3.476, -1.229], [-4.013, 6.951, -1.229], [-6.02, -3.476, -1.229], [-8.027, 0.0, -1.229], [-2.007, 10.427, -1.229], [-4.013, 0.0, 1.229], [-6.02, 3.476, 1.229], [-2.007, 3.476, 1.229], [-4.013, 6.951, 1.229], [-6.02, -3.476, 1.229], [-8.027, 0.0, 1.229], [0.0, 0.0, 1.229], [-2.007, 1.158, 2.048], [-4.013, 4.634, 2.048], [-8.027, -2.317, 2.048], [-2.007, 8.11, 2.048], [-4.013, -2.317, 2.048], [-6.02, 1.158, 2.048], [-8.027, 4.634, 2.048], [-2.007, 1.158, 4.506], [-4.013, 4.634, 4.506], [-8.027, -2.317, 4.506], [-2.007, 8.11, 4.506], [-4.013, -2.317, 4.506], [-6.02, 1.158, 4.506], [-8.027, 4.634, 4.506], [-8.027, -4.634, 5.325], [-2.007, 5.793, 5.325], [-6.02, -1.158, 5.325], [-8.027, 2.317, 5.325], [-2.007, -1.158, 5.325], [-4.013, 2.317, 5.325], [-6.02, 5.793, 5.325], [-1.968, 5.797, 7.766], [-6.027, 5.775, 7.771], [-8.038, -4.664, 7.764], [-8.031, 2.307, 7.798], [-5.965, -1.126, 7.797], [-4.008, 2.234, 7.816], [-2.061, -1.154, 7.817], [-6.048, -3.472, 8.524], [-2.003, 3.476, 8.534], [-3.993, 6.913, 8.544], [-6.004, 3.454, 8.576], [-7.983, -0.008, 8.632], [-2.03, 10.402, 8.616], [-4.004, -0.035, 8.884], [-6.11, -3.51, 10.962], [-1.947, 3.6, 10.976], [-3.942, 6.859, 10.991], [-6.032, 3.519, 11.024], [-7.869, 0.067, 11.113], [-8.056, -6.915, 11.122], [-4.079, -0.044, 11.346], [-4.012, -2.45, 11.51], [-2.149, 1.331, 11.743], [-1.986, 8.073, 11.804], [-8.019, 4.658, 11.855], [-3.998, 4.585, 11.856], [-7.992, -2.257, 11.92], [-5.954, 1.358, 12.099], [-1.573, -0.608, 13.205], [-3.476, 1.296, 13.881], [-4.065, -1.46, 13.913], [-7.4, 5.367, 14.339], [-3.731, 3.851, 14.431], [-2.272, 7.856, 14.462], [-6.939, 1.471, 14.571], [-7.86, -2.208, 14.571], [-9.046, 3.218, 14.749], [-1.382, 0.806, 15.231], [-7.585, -4.59, 15.779], [-6.006, 3.628, 15.926], [-2.099, 5.351, 15.986], [-4.527, 5.682, 17.405], [-1.937, -0.777, 17.543], [-8.298, 4.038, 17.498], [-1.348, 3.104, 17.608], [-4.948, 1.541, 17.513], [-5.574, -2.366, 17.641], [-8.767, 0.111, 17.628], [-3.33, -2.7, 19.037], [-9.698, 2.28, 18.979], [-2.741, 1.294, 19.06], [-5.814, 3.757, 18.894], [-7.037, -4.152, 19.022], [-2.215, 5.314, 19.036], [-6.463, -0.225, 18.986], [-6.747, 5.855, 20.49], [-3.07, 7.428, 20.5], [-4.205, -0.511, 20.53], [-7.335, 1.973, 20.393], [-0.413, 0.997, 20.512], [-3.613, 3.448, 20.546], [-7.913, -2.007, 20.54], [-3.353, -2.704, 22.028], [-9.542, 2.293, 22.003], [-2.746, 1.343, 22.05], [-5.921, 3.717, 22.044], [-7.032, -4.123, 22.082], [-2.186, 5.281, 22.058], [-6.469, -0.208, 22.032], [-5.609, -2.333, 23.648], [-1.894, -0.864, 23.423], [-5.118, 1.542, 23.63], [-8.18, 4.166, 23.59], [-1.292, 3.169, 23.578], [-4.44, 5.588, 23.559], [-8.748, 0.138, 23.588], [-3.205, -2.646, 25.031], [-9.645, 2.327, 24.988], [-2.785, 1.212, 24.97], [-5.908, 3.753, 25.029], [-7.015, -4.093, 25.198], [-2.183, 5.283, 25.125], [-6.583, -0.23, 25.229]]}}], "notes_on_the_results": {"notes": ["at hole barriers under 0.02 eV the Fermi level is inside r²SCAN's own valence band, whose holes may hold the barrier up", "in 1 of its 2 cells the two crystals have mixed, so the interface isn't abrupt: the barrier there is that of the mixed layer found, and not of the contact's own crystal and face, and the interface energy includes the heat of that reaction, as far as this thin cell and short search let it go", "the search could add or remove atoms at the chemical potentials given, as if from a reservoir, and the interface energy includes what that gained; had the two crystals been their only source, with pure elements left over, the same cells would give 0.62 J/m², or less if those elements reacted in turn"]}, "run_times": ["structure search with the learned potential PET-MAD, 2 runs (79 to 187 atoms): 531 to 722 s each on 16 vCPUs (AMD EPYC).", "r²SCAN relaxation in our DFT code (79 atoms): 95 s on 16 vCPUs (Intel Xeon).", "r²SCAN single point in our DFT code (79 atoms): 567 s on 16 vCPUs (Intel Xeon).", "r²SCAN relaxation in our DFT code (187 atoms): 514 s on 60 vCPUs (Intel Xeon).", "r²SCAN single point in our DFT code (187 atoms): 998 s on 60 vCPUs (Intel Xeon)."]}